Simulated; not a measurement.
{"formula": "SrYON", "space_group": "Pbcm", "property": "Bader charges", "method": {"name": "r²SCAN, with Bader's analysis of the density", "program": "our DFT code", "known_error": "In our tests on over 100 crystals, our DFT code's and VASP's mean charges of an element differed by 0.01 e in the median, and by about 0.3 e at most, in perchlorates, where our DFT code's match a calculation with all the electrons."}, "notes": ["A Bader charge is not an oxidation state: in a salt it's usually smaller, and in an alloy it also counts how the atoms share the space.", "Our own script averages the atoms' charges, and gives any maximum of the density on a bond between two like atoms of a non-metal or metalloid to those atoms.", "The remaining notes are on the crystal's structure and ground state.", "The gap in r²SCAN is typically 20 to 30% too narrow, by our tests."], "values": {"mean_charges_e": {"Sr": 1.51, "Y": 1.99, "O": -1.52, "N": -1.98}, "mean_basin_volumes_Å3": {"Sr": 18.6, "Y": 14.8, "O": 19.1, "N": 22.0}}, "structure": {"cell": {"a": 8.263, "b": 7.207, "c": 5.001}, "sites": [["Sr", "4d", 0.131, 0.0858, 0.25], ["Y", "4d", 0.3831, 0.5877, 0.25], ["O", "4d", 0.1419, 0.434, 0.25], ["N", "4d", 0.3904, 0.9058, 0.25]], "relaxed_in": "r²SCAN", "starting_structure": "a calculated one from the Open Quantum Materials Database"}, "ground_state": {"method": "r²SCAN", "program": "our DFT code", "energy_above_hull_meV_per_atom": 128, "magnetic_order": "none"}, "run_times": {"this_property": ["Our DFT code, r²SCAN single point with Bader charges (16 atoms, 144 k-points): 23 s on 4 vCPUs (AMD EPYC)."]}}